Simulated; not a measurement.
{"formula": "Pd14BiSb", "space_group": "P4/mmm", "property": "relaxed structure and formation energy", "method": {"name": "r²SCAN", "program": "our DFT code", "known_error": "On alloys and other crystals with few anions or none in our tests, it missed measured formation enthalpies by 0.05 eV per atom and volumes by 1.5% on average. Its competing phases and elements may have used any of our builds. Put on one zero, their energies agreed within 0.13 meV per atom in nine of ten, but about one magnetic run in fifty ended in another state."}, "notes": ["A learned potential took the relaxation's first steps, and DFT finished it. No distortion of lower symmetry was looked for, except any that an order of spins or orbitals brings, so the crystal may be unstable against one.", "The values with spin–orbit coupling rest on a further run, with no atom moved. All the others leave it out. In our tests on six compounds, our DFT code and VASP differed by 0.01 eV per atom on average in the coupling's effect on the formation energy.", "The hull is built from a list of measured and predicted phases of these elements, in the same method. Most of those were relaxed by a learned potential and then loosely by DFT, which in a few left the potential's cell as it was.", "In our tests the cohesive energies of 22 transition metals missed by 0.4 eV per atom on average, and a compound carries its elements' errors in proportion.", "Without spin–orbit coupling, which lowers free atoms of Tl, Pb, Bi and Po, the cohesive energy is too high.", "The states at the Fermi level are averaged over about 0.1 eV.", "A label such as Pd1 counts that element's sites, in the structure's order.", "The formation energy is relative to fcc Pd (ferromagnetic in r²SCAN, unlike the real metal; the moments lower that metal by about 10 meV per Pd atom), rhombohedral Bi and rhombohedral Sb.", "Our list of phases has no other structure of this formula, so none was compared."], "structure": {"cell": {"a": 5.762, "c": 7.599}, "sites": [["Pd", "1a", 0, 0, 0], ["Pd", "1c", 0.5, 0.5, 0], ["Pd", "2e", 0, 0.5, 0.5], ["Pd", "2f", 0, 0.5, 0], ["Pd", "8r", 0.2529, 0.2529, 0.2466], ["Bi", "1b", 0, 0, 0.5], ["Sb", "1d", 0.5, 0.5, 0.5]], "relaxed_in": "r²SCAN", "before_relaxation": {"source": "a calculated one from the Alexandria database", "space_group": "P4/mmm", "cell": {"a": 5.817, "c": 7.673}, "sites": [["Pd", "1a", 0, 0, 0], ["Pd", "1c", 0.5, 0.5, 0], ["Pd", "2e", 0, 0.5, 0.5], ["Pd", "2f", 0, 0.5, 0], ["Pd", "8r", 0.2531, 0.2531, 0.2474], ["Bi", "1b", 0, 0, 0.5], ["Sb", "1d", 0.5, 0.5, 0.5]]}}, "values": {"formation_energy_eV_per_atom": -0.167, "energy_above_hull_meV_per_atom": 29, "cohesive_energy_eV_per_atom": 4.06, "band_gap_eV": 0.0, "states_at_fermi_level_per_eV_per_atom": 0.8, "unenhanced_sommerfeld_coefficient_mJ_per_K2_per_mol_of_atoms": 1.89, "density_g_per_cm3": 11.99, "volume_Å3_per_atom": 15.77, "magnetic_order": "none", "formation_energy_with_spin_orbit_eV_per_atom": -0.151, "band_gap_with_spin_orbit_eV": 0.0, "states_at_fermi_level_with_spin_orbit_per_eV_per_atom": 0.8, "dimensions_of_bonding": 3, "is_polar": false, "nearest_neighbours_Å": {"Pd–Pd": 2.75, "Pd–Sb": 2.79, "Pd–Bi": 2.82}, "neighbours": {"Pd1, Pd2 and Pd4": "12 Pd at 2.75 to 2.88 Å [cuboctahedron]", "Pd3": "8 Pd at 2.80 Å, 2 Bi at 2.88 Å and 2 Sb at 2.88 Å [cuboctahedron]", "Pd5": "10 Pd at 2.75 to 2.91 Å, 1 Sb at 2.79 Å and 1 Bi at 2.82 Å [cuboctahedron]", "Bi": "12 Pd (8 at 2.82 and 4 at 2.88 Å) [cuboctahedron]", "Sb": "12 Pd (8 at 2.79 and 4 at 2.88 Å) [cuboctahedron]"}, "lowest_mixture_of_other_formulas": [{"formula": "Pd13Bi2", "space_group": "P-1", "share_of_atoms": 0.469, "formation_energy_eV_per_atom": -0.161, "structure_is_from": "our own calculations"}, {"formula": "Pd13Sb2", "space_group": "P-1", "share_of_atoms": 0.469, "formation_energy_eV_per_atom": -0.256, "structure_is_by_analogy": true}, {"formula": "Pd", "share_of_atoms": 0.062}], "energy_above_that_mixture_meV_per_atom": 29}, "notes_on_the_results": {"notes": ["The relaxed crystal is itself among the listed phases, one from Alexandria.", "No lower state came from starting with parallel or opposed spins."]}, "run_times": {"relaxation_and_ground_state": ["The learned potential PET-MAD, first guess at the structure, which DFT may not use (16 atoms): 15 s on 4 vCPUs (Intel Xeon).", "Our DFT code, r²SCAN single point, 15 runs (16 atoms): from 20 s (150 k-points, light settings) to 46 s (150 k-points, spin-polarised, light settings) on 4 vCPUs (Intel Xeon), summing to 9.5 min.", "Our DFT code, r²SCAN single point, 7 runs: from 21 s (16 atoms, 150 k-points, spin-polarised, light settings) to 1.7 min (32 atoms, 90 k-points, spin-polarised, light settings) on 16 vCPUs (Intel Xeon), summing to 4.8 min.", "Our DFT code, r²SCAN relaxation (16 atoms, 150 k-points, 5 steps): 22 s on 16 vCPUs (Intel Xeon).", "Our DFT code, r²SCAN single point with band energies (16 atoms, 192 k-points, bands at 90 k-points): 20 s on 16 vCPUs (Intel Xeon).", "Our DFT code, r²SCAN single point with density of states (16 atoms, 72 k-points, 576-point k-mesh for the density of states): 25 s on 16 vCPUs (Intel Xeon).", "Our DFT code, r²SCAN+SOC single point with density of states (16 atoms, 72 k-points, 576-point k-mesh for the density of states): 70 s on 16 vCPUs (Intel Xeon).", "Together these used 2.6 vCPU-hours."]}}